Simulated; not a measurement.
{"formula": "GeO2", "space_group": "P4_2/mnm", "property": "thermal expansion", "method": {"name": "the quasi-harmonic approximation to first order (Grüneisen's relation), by finite displacements in r²SCAN", "program": "The DFT code for the forces and stresses, with our own scripts for the phonons and their sums", "known_error": "In our test of r²SCAN on 31 insulators without moments, mostly simple and all bonded in three dimensions, the mean coefficient near 300 K was typically 9% from the measured one, and nine in ten were within 20%, while the seven whose axes were compared, all uniaxial, were typically 1 × 10⁻⁶/K off along an axis and 4 at worst, which a crystal that expands more may exceed."}, "notes": ["The phonons are frozen waves at 3 special wavevectors, in supercells of up to 24 atoms, with the crystal pulled and pushed by up to 0.8%.", "The modes and the stiffness are kept as at 0 K, so above 300 K a real crystal's coefficient usually rises further than these do.", "The full quasi-harmonic approximation, which lets the crystal soften as it swells, tends to overshoot in insulators. Here it takes each frequency as a straight line in the strain, which raised its value by 1 to 8% in our test on seven cubic crystals.", "In our test, a finer set of wavevectors typically moved the Grüneisen parameter of a group of modes by under 0.1, but by up to 0.4, and its mean frequency by up to 6%.", "Left out are defects, melting and other changes of phase, and any anharmonicity beyond the modes' shift with strain.", "A mean coefficient is over the directions, and at one temperature unless a range is named. The bulk moduli are Reuss's bound. Those at 0 and 300 K are the static lattice's at those temperatures' volumes, so they have only the softening that comes from swelling. The modes are grouped by frequency, and their Grüneisen parameters are weighted by heat capacity. Those, the thermal pressures and any compliances are at the volume of 0 K with zero-point motion, and the mean coefficient is the thermal pressure over three times the modulus there.", "The remaining notes are on the crystal's structure and ground state.", "The gap in r²SCAN is typically 20 to 30% too narrow, by our tests."], "values": {"mean_linear_expansion_at_300_K_1e-6_per_K": 5.4, "expansion_by_axis_at_300_K_1e-6_per_K": {"a": 6.9, "b": 6.9, "c": 2.5}, "thermal_pressure_by_axis_at_300_K_MPa_per_K": {"a": 3.8, "b": 3.8, "c": 3.9}, "compliances_at_0_K_per_TPa": {"S11 + S12": 2.6, "S13": -0.79, "S33": 2.23}, "mean_linear_expansion_by_temperature_1e-6_per_K": {"100 K": 1.5, "200 K": 3.9, "300 K": 5.4, "400 K": 6.3, "500 K": 6.9, "700 K": 7.4, "1000 K": 7.7, "1300 K": 7.9}, "mean_linear_expansion_from_300_to_1000_K_1e-6_per_K": 7.1, "fully_quasi_harmonic_expansion_at_300_K_1e-6_per_K": 5.6, "mean_gruneisen_parameter_at_300_K": 1.27, "mean_frequency_by_third_of_the_modes_cm-1": {"lowest": 238, "middle": 424, "highest": 695}, "gruneisen_parameter_by_third_of_the_modes": {"lowest": 1.3, "middle": 1.2, "highest": 1.3}, "part_of_mean_expansion_by_third_of_the_modes_1e-6_per_K": {"lowest": 2.5, "middle": 1.8, "highest": 1.2}, "thermal_pressure_at_300_K_MPa_per_K": 3.8, "zero_point_swelling_percent_of_volume": 0.79, "volume_at_300_K_Å3_per_atom": 9.4, "density_at_300_K_g_per_cm3": 6.16, "static_bulk_modulus_GPa": 244, "bulk_modulus_at_0_K_GPa": 235, "bulk_modulus_at_300_K_GPa": 232, "heat_capacity_at_constant_pressure_at_300_K_J_per_K_mol_atoms": 17.1, "specific_heat_at_300_K_J_per_g_K": 0.489}, "measured": ["The measured bulk modulus is 259 GPa (quoted by Kumar et al., arXiv:2609.09469, 2026).", "Measured: Grüneisen parameter 1.166 (rutile, 293 K, thermal, from Hill average bulk modulus, ultrasonic pulse).", "Measured: bulk modulus 257.6 GPa (rutile structure, 298 K, adiabatic).", "Measured: bulk modulus 259 GPa (single crystal, ultrasonics).", "Measured: bulk modulus 258 GPa (argutite, isothermal).", "Measured: density 6.3 g/cm³ (tetragonal).", "Measured: density 6.239 g/cm³ (tetragonal, 298 K).", "Measured: heat capacity 50.166 J/(mol K) (crII, 298.15 K).", "Measured: heat capacity 11.976 cal/(mol K) (tetragonal, 298 K).", "Measured: linear thermal expansion coefficient 4.51 10⁻⁶/K (tetragonal, 300 K, directional average).", "Measured: linear thermal expansion coefficient 7.01 10⁻⁶/K (tetragonal, in the basal plane, 300 K).", "Measured: linear thermal expansion coefficient 1.7 10⁻⁶/K (rutile, along c, 298 K).", "Measured: linear thermal expansion coefficient 1.61 10⁻⁶/K (tetragonal, along c, 300 K).", "Measured: volume 9.20 Å³/atom (diffraction).", "Measured: volume 9.22 Å³/atom (diffraction).", "Measured: volume 9.23 Å³/atom (diffraction)."], "structure": {"cell": {"a": 4.411, "c": 2.87}, "sites": [["Ge", "2a", 0, 0, 0], ["O", "4f", 0.306, 0.306, 0]], "relaxed_in": "r²SCAN", "starting_structure": "a measured one from the Crystallography Open Database"}, "ground_state": {"method": "r²SCAN", "program": "dft", "energy_above_hull_meV_per_atom": 0, "magnetic_order": "none"}, "notes_on_the_results": {"notes": ["The wavevectors were chosen by the learned potentials PET-OMAD and PET-MAD, which give 6.1 and 5.9 × 10⁻⁶/K for the mean coefficient, on structures that the potentials relaxed and DFT didn't. In our tests such a set typically missed a denser one's mean coefficient by 1%, and one time in ten by 4%, and an axis by three times as much.", "Modes with a negative Grüneisen parameter cancel 0% of what the rest adds to the mean coefficient.", "In DFT the crystal passes our test of stability at the wavevectors that give these numbers, near the volume that zero-point motion gives it. It is stable throughout the zone in the learned potentials PET-OMAD, PET-MAD and PET-OMat, on structures that the potentials relaxed and DFT didn't.", "A separate calculation of its harmonic spectrum, by frozen waves, found no imaginary mode at its own wavevectors."]}, "run_times": {"this_property": ["The learned potential PET-OMAD, relaxation, and quasi-harmonic phonons in supercells (6-atom unit cell): 43 s on 4 vCPUs (AMD EPYC).", "The learned potential PET-MAD, relaxation, and quasi-harmonic phonons in supercells (6-atom unit cell): 61 s on 4 vCPUs (AMD EPYC).", "The learned potential PET-OMat, relaxation, and quasi-harmonic phonons in supercells (6-atom unit cell): 40 s on 4 vCPUs (Intel Xeon).", "r²SCAN single point, 12 runs (6 atoms, 384 k-points): 4 to 8 s each on 4 vCPUs, summing to 67 s.", "r²SCAN single point, 28 runs (24 atoms, 72 k-points): 14 to 34 s each on 16 vCPUs, summing to 9.2 min.", "Together these used 2.7 vCPU-hours."]}}